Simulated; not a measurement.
{"material": "amorphous SiO₂/largely crystalline HfO₂ with an oxide layer of 50% Mo and 50% Ti", "family": "dipole layers between amorphous silica and largely crystalline hafnia", "design": {"dopant": "Mo", "codopant": "Ti", "share": 50}, "added_cations_1e14_per_cm2": {"Mo": 3.63, "Ti": 3.63}, "method": "Learned potentials made this structure. NEP89 quenched the two films, and PET-MAD relaxed them, and then, with every mass set to 25 u, melted the middle of the stack at 5000 K, held it at 3200 K for 4.5 ps, cooled it to 1400 K in 9 ps and then to 100 K, and relaxed it. r²SCAN at 500 eV (PAW, Γ point, dipole correction) then relaxed it for up to 12 steps, towards 0.12 eV/Å. Atoms tagged 0 stayed where the potentials put them, and those tagged 2 moved as one body. The undoped stacks' and crystalline oxides' values were calculated beforehand in the DFT code, with the same PAW files. A threshold shift is the vacuum step of a blank, which is the same stack with a layer of HfO₂, less this stack's.", "check_against_measurements": "This method missed its check: for six elements, differences between mean shifts were 0.32 V off, where 0.25 was allowed and predicting no change gives 0.44. That supports a large change's direction, and not its size. The other quantities are unchecked. No measured shift was compared for Mo. Measured with Ti alone, in other stacks: about +0.25 V for 1 nm of its oxide (Maeng et al., Applied Physics Letters 96, 082905, 2010).", "limits": "There is no silicon channel, gate metal or fixed charge, and the layer was put at the interface by hand. The potentials have no explicit long-range electrostatics. PET-MAD's energies favour large dipoles more than r²SCAN's do, so it probably exaggerates differences between layers. The slab's free faces can set its gap. The melt's height is fixed by an assumed volume for each oxide, which the added thickness mostly repeats.", "note": "This is one small glass. Its step scatters from glass to glass by 0.6 to 1.2 V, depending on the layer, so only the mean of many is a prediction. A state's shares are as the DFT code divides it among the atoms, and another division would give other shares.", "zero_of_the_shifts": "The blank only adds HfO₂ to HfO₂, which should shift nothing, yet its vacuum step lies 0.26 ± 0.05 V from that of the stack with no layer, for an unknown cause. So the zero of these shifts is unsure by about that much, and those from the blank were mostly more negative than the measured ones.", "threshold_shift_of_all_cells_V": {"mean": -0.268, "standard_error": 0.067, "cells": 127, "mean_from_the_stack_with_no_layer": -0.002}, "r2SCAN": {"vacuum_step_hafnia_less_silica_eV": -0.64, "slab_gap_eV": 1.636, "highest_filled_state_shares": {"O": 0.95, "Si": 0.0, "Hf": 0.04, "Ti": 0.01, "Mo": 0.0}, "lowest_empty_state_shares": {"O": 0.37, "Si": 0.03, "Hf": 0.0, "Ti": 0.0, "Mo": 0.61}, "threshold_shift_V": -0.979, "largest_force_left_eV_per_angstrom": 0.115, "dopants": {"Mo": {"effective_coordination_number": 4.16, "oxygen_bond_angstrom": 1.807, "share_of_its_oxygens_on_Si": 0.47, "share_of_its_oxygens_on_Hf": 0.26}, "Ti": {"effective_coordination_number": 4.17, "oxygen_bond_angstrom": 1.853, "share_of_its_oxygens_on_Si": 0.21, "share_of_its_oxygens_on_Hf": 0.84}}, "Si_O_Si_bridges": 40, "oxygens_on_one_Si": 16, "O_O_bonds": 0}, "structure_from_the_learned_potentials": {"cell_angstrom": [10.5, 10.5, 30.0], "elements": "O O O O O O Si Si O Si Si O Si Si O O O Si O O O O O Si O Si O O O O O O Si O O Si Si Si O Si O O O O Si O O O Si O O Si Si Si O Si O O O Si O Si O O O Si O O O Si O O O Hf O Hf O O Hf O O O O O Hf Hf O O O O O O Hf O Hf O O O O Hf O O O O O O Hf Hf Hf Hf O O Hf O O O Hf Hf O O O Hf O O O Hf Hf Hf O Hf O O O Hf Hf O O Hf O O O O O Hf O O O O O Ti O Mo O Ti Ti O O O O O O Mo Mo O O O Mo Ti O O O O", "tags": "0100101101011100000011111000011001011101100101010000111000100011111111112112211222121222121121121111222111121211222221222121222221211211121121111111111111111111111111111111", "positions_angstrom": [[6.141, 8.973, 7.408], [10.43, 1.265, 13.704], [9.391, 1.949, 9.168], [10.166, 5.298, 6.362], [1.051, 7.998, 10.054], [6.963, 2.756, 8.52], [8.362, 3.223, 9.279], [1.024, 7.822, 14.18], [1.742, 6.793, 5.59], [4.528, 8.202, 11.764], [8.683, 5.002, 6.968], [9.072, 0.507, 11.306], [9.093, 3.869, 12.229], [1.401, 10.309, 15.961], [5.403, 3.307, 6.562], [3.148, 7.397, 7.766], [1.824, 9.548, 8.091], [3.17, 6.574, 6.362], [3.683, 3.306, 8.54], [4.172, 9.455, 9.157], [6.014, 8.945, 12.061], [1.172, 9.3, 14.696], [9.39, 7.683, 11.878], [3.508, 2.312, 9.805], [4.851, 7.192, 10.547], [0.199, 6.823, 6.112], [8.494, 9.266, 6.684], [4.538, 7.1, 5.634], [6.724, 8.22, 5.112], [3.627, 9.546, 11.547], [4.132, 7.453, 13.135], [7.877, 6.436, 6.746], [0.592, 8.653, 8.678], [1.21, 3.547, 9.794], [10.077, 9.801, 9.161], [9.052, 0.43, 9.661], [0.43, 7.412, 11.386], [9.41, 1.008, 17.193], [7.638, 0.006, 8.922], [8.94, 6.827, 13.222], [1.864, 1.318, 15.522], [3.407, 5.007, 6.614], [8.854, 4.558, 8.541], [4.294, 5.715, 15.161], [5.357, 8.448, 6.051], [8.666, 5.323, 12.81], [4.016, 9.436, 6.393], [4.778, 1.291, 10.099], [8.147, 7.855, 5.902], [7.968, 3.675, 6.282], [6.979, 1.038, 6.575], [7.304, 10.127, 7.396], [3.735, 0.024, 10.244], [4.634, 5.671, 9.961], [0.081, 5.714, 16.961], [4.506, 4.257, 7.529], [0.11, 7.644, 7.514], [5.345, 5.358, 8.442], [6.082, 4.542, 13.467], [3.329, 9.028, 7.841], [9.567, 7.525, 5.134], [6.842, 2.643, 6.91], [8.356, 3.744, 10.793], [5.742, 9.518, 14.815], [2.926, 5.128, 12.799], [9.106, 1.124, 12.831], [8.069, 0.023, 13.595], [10.064, 7.136, 14.335], [5.312, 4.592, 10.954], [3.385, 6.199, 13.903], [1.395, 7.843, 12.594], [10.414, 10.369, 16.622], [10.344, 3.525, 24.886], [1.383, 0.77, 20.724], [10.195, 10.323, 21.31], [10.342, 10.215, 23.36], [5.093, 9.097, 23.073], [7.492, 2.806, 20.57], [8.525, 6.937, 20.655], [5.092, 6.375, 22.874], [5.093, 3.846, 23.064], [6.84, 3.526, 24.883], [3.326, 0.228, 21.289], [8.592, 9.1, 23.067], [5.141, 0.772, 20.647], [6.842, 4.964, 23.354], [10.345, 6.331, 24.825], [10.34, 1.082, 24.837], [9.644, 4.054, 14.934], [1.591, 9.096, 23.068], [6.463, 8.509, 17.468], [9.814, 3.762, 18.711], [1.592, 7.623, 24.457], [1.63, 9.851, 19.39], [3.475, 2.592, 15.829], [8.593, 3.85, 23.071], [7.891, 0.965, 16.567], [4.81, 9.627, 19.398], [6.863, 5.397, 21.284], [4.982, 6.416, 20.803], [5.1, 1.124, 22.876], [8.592, 6.378, 22.871], [3.339, 8.771, 24.888], [8.427, 8.726, 19.426], [7.298, 3.497, 17.922], [6.43, 7.763, 20.354], [3.057, 8.889, 18.56], [1.592, 2.376, 24.462], [1.541, 6.489, 20.734], [5.092, 7.624, 24.46], [9.412, 0.958, 18.794], [5.582, 3.276, 15.925], [10.344, 4.962, 23.354], [3.343, 6.329, 24.829], [1.597, 6.373, 22.871], [10.341, 8.773, 24.884], [3.342, 10.21, 23.359], [3.53, 3.854, 19.405], [6.842, 6.332, 24.828], [6.843, 8.774, 24.886], [8.593, 1.13, 22.876], [9.084, 4.441, 16.89], [1.594, 3.843, 23.067], [1.8, 3.883, 15.377], [3.344, 3.523, 24.884], [3.343, 4.961, 23.354], [8.592, 7.628, 24.456], [5.094, 2.378, 24.458], [3.345, 1.081, 24.829], [8.648, 1.128, 20.647], [1.588, 1.123, 22.879], [6.907, 10.455, 21.273], [1.738, 5.102, 19.187], [6.843, 10.216, 23.361], [6.282, 1.835, 17.363], [2.049, 2.531, 19.837], [2.574, 9.687, 16.83], [8.593, 2.377, 24.463], [10.427, 7.511, 20.562], [10.485, 5.055, 21.232], [6.847, 1.083, 24.836], [3.387, 5.02, 21.219], [0.247, 3.673, 12.292], [1.99, 5.54, 16.883], [5.919, 2.12, 12.196], [2.462, 1.014, 9.856], [4.899, 2.351, 19.473], [10.319, 2.279, 20.993], [3.005, 5.456, 10.089], [5.996, 4.888, 15.278], [0.502, 5.835, 11.096], [6.752, 9.148, 18.998], [8.416, 2.581, 12.954], [7.091, 4.296, 19.615], [0.412, 3.704, 19.996], [4.484, 1.226, 16.84], [3.964, 2.788, 13.848], [7.584, 7.531, 13.862], [7.477, 5.445, 16.026], [10.034, 2.42, 16.612], [6.788, 0.532, 18.929], [1.711, 4.435, 11.12], [6.863, 9.198, 13.634], [5.266, 5.058, 19.325], [3.297, 7.521, 20.356], [3.276, 3.932, 17.419], [4.963, 3.453, 12.494], [0.358, 2.791, 14.896], [2.761, 7.111, 17.714], [2.101, 6.764, 14.83], [3.256, 3.09, 11.248], [8.25, 5.706, 19.161]]}, "structure_after_r2SCAN": {"cell_angstrom": [10.5, 10.5, 30.0], "elements": "O O O O O O Si Si O Si Si O Si Si O O O Si O O O O O Si O Si O O O O O O Si O O Si Si Si O Si O O O O Si O O O Si O O Si Si Si O Si O O O Si O Si O O O Si O O O Si O O O Hf O Hf O O Hf O O O O O Hf Hf O O O O O O Hf O Hf O O O O Hf O O O O O O Hf Hf Hf Hf O O Hf O O O Hf Hf O O O Hf O O O Hf Hf Hf O Hf O O O Hf Hf O O Hf O O O O O Hf O O O O O Ti O Mo O Ti Ti O O O O O O Mo Mo O O O Mo Ti O O O O", "tags": "0100101101011100000011111000011001011101100101010000111000100011111111112112211222121222121121121111222111121211222221222121222221211211121121111111111111111111111111111111", "positions_angstrom": [[6.141, 8.973, 7.408], [10.592, 1.113, 13.648], [9.391, 1.949, 9.168], [10.166, 5.298, 6.362], [1.062, 7.98, 10.041], [6.963, 2.756, 8.52], [8.369, 3.223, 9.296], [1.316, 7.64, 14.178], [1.742, 6.793, 5.59], [4.725, 8.137, 11.808], [8.683, 5.002, 6.968], [9.116, 0.46, 11.296], [9.24, 3.786, 12.246], [1.692, 10.028, 16.032], [5.403, 3.307, 6.562], [3.148, 7.397, 7.766], [1.824, 9.548, 8.091], [3.17, 6.574, 6.362], [3.683, 3.306, 8.54], [4.172, 9.455, 9.157], [6.245, 8.783, 12.148], [1.552, 9.101, 14.702], [9.561, 7.598, 11.962], [3.53, 2.279, 9.791], [4.982, 7.193, 10.524], [0.199, 6.823, 6.112], [8.494, 9.266, 6.684], [4.538, 7.1, 5.634], [6.724, 8.22, 5.112], [3.898, 9.537, 11.607], [4.326, 7.305, 13.131], [7.877, 6.436, 6.746], [0.592, 8.653, 8.678], [1.433, 3.437, 9.842], [10.077, 9.801, 9.161], [9.057, 0.426, 9.658], [0.581, 7.338, 11.403], [9.621, 0.622, 17.191], [7.638, 0.006, 8.922], [9.173, 6.724, 13.311], [2.107, 1.044, 15.582], [3.407, 5.007, 6.614], [8.854, 4.558, 8.541], [4.589, 5.509, 15.131], [5.357, 8.448, 6.051], [8.871, 5.224, 12.9], [4.016, 9.436, 6.393], [4.842, 1.278, 9.986], [8.147, 7.855, 5.902], [7.968, 3.675, 6.282], [6.979, 1.038, 6.575], [7.304, 10.127, 7.396], [3.842, 0.005, 10.289], [4.72, 5.66, 9.994], [0.287, 5.372, 17.066], [4.506, 4.257, 7.529], [0.11, 7.644, 7.514], [5.345, 5.358, 8.442], [6.359, 4.292, 13.493], [3.329, 9.028, 7.841], [9.567, 7.525, 5.134], [6.842, 2.643, 6.91], [8.458, 3.728, 10.821], [5.946, 9.325, 14.904], [3.167, 4.938, 12.826], [9.228, 1.029, 12.828], [8.205, -0.054, 13.619], [10.339, 7.001, 14.38], [5.451, 4.614, 10.985], [3.639, 6.019, 13.925], [1.606, 7.73, 12.573], [10.669, 10.028, 16.608], [10.625, 2.998, 24.902], [1.679, 0.274, 20.759], [10.476, 9.818, 21.319], [10.624, 9.689, 23.376], [5.374, 8.57, 23.089], [7.689, 2.242, 20.59], [8.765, 6.441, 20.678], [5.373, 5.848, 22.89], [5.374, 3.319, 23.08], [7.122, 2.999, 24.899], [3.628, -0.238, 21.3], [8.874, 8.574, 23.084], [5.44, 0.298, 20.658], [7.124, 4.437, 23.37], [10.626, 5.805, 24.842], [10.622, 0.555, 24.853], [9.88, 3.79, 15.003], [1.873, 8.569, 23.085], [6.748, 8.026, 17.497], [10.096, 3.305, 18.735], [1.873, 7.096, 24.474], [1.887, 9.315, 19.474], [3.753, 2.287, 15.768], [8.875, 3.324, 23.088], [8.103, 0.536, 16.57], [5.082, 9.14, 19.44], [7.149, 4.889, 21.297], [5.245, 5.914, 20.825], [5.382, 0.598, 22.892], [8.874, 5.851, 22.887], [3.621, 8.245, 24.904], [8.695, 8.236, 19.473], [7.565, 3.055, 17.94], [6.677, 7.254, 20.364], [3.332, 8.443, 18.595], [1.874, 1.85, 24.478], [1.797, 5.989, 20.765], [5.373, 7.098, 24.476], [9.634, 0.527, 18.789], [5.844, 2.991, 15.959], [10.626, 4.435, 23.37], [3.624, 5.802, 24.846], [1.878, 5.846, 22.888], [10.622, 8.246, 24.901], [3.624, 9.683, 23.376], [3.8, 3.36, 19.395], [7.123, 5.805, 24.845], [7.124, 8.247, 24.902], [8.875, 0.603, 22.893], [9.291, 4.107, 16.984], [1.876, 3.316, 23.084], [2.043, 3.6, 15.391], [3.625, 2.996, 24.901], [3.625, 4.435, 23.371], [8.873, 7.101, 24.472], [5.375, 1.851, 24.475], [3.626, 0.554, 24.845], [8.927, 0.579, 20.664], [1.87, 0.596, 22.895], [7.178, 9.915, 21.27], [2.019, 4.633, 19.175], [7.124, 9.689, 23.377], [6.497, 1.411, 17.394], [2.331, 2.03, 19.84], [2.826, 9.407, 16.95], [8.874, 1.851, 24.479], [10.674, 6.984, 20.608], [10.809, 4.517, 21.252], [7.128, 0.556, 24.853], [3.66, 4.49, 21.223], [0.39, 3.587, 12.253], [2.185, 5.118, 16.998], [6.147, 2.067, 11.962], [2.52, 0.959, 9.987], [5.154, 1.831, 19.384], [10.581, 1.767, 21.002], [3.108, 5.448, 10.152], [6.249, 4.605, 15.331], [0.681, 5.763, 11.127], [7.024, 8.664, 19.029], [8.571, 2.497, 12.97], [7.353, 3.775, 19.666], [0.694, 3.177, 20.016], [4.759, 0.861, 16.688], [4.259, 2.546, 13.788], [7.839, 7.414, 14.002], [7.714, 5.145, 16.116], [10.19, 2.063, 16.613], [7.024, 0.043, 18.923], [1.878, 4.349, 11.189], [7.078, 9.054, 13.723], [5.544, 4.546, 19.358], [3.566, 6.993, 20.347], [3.555, 3.523, 17.421], [5.193, 3.347, 12.451], [0.566, 2.511, 14.96], [3.013, 6.719, 17.672], [2.342, 6.542, 14.805], [3.424, 3.04, 11.256], [8.516, 5.207, 19.178]]}, "run_times": ["melt and quench of 2 cells with the learned potential PET-MAD, 64 runs (172 atoms): 2,129 to 6,232 s each on 4 vCPUs (AMD EPYC, Intel Xeon).", "r²SCAN relaxation, 128 runs (172 atoms): 163 to 1,168 s each on 16 vCPUs (AMD EPYC, Intel Xeon).", "HSE06 single point, 4 runs (172 atoms): 788 to 1,011 s each on 16 vCPUs (AMD EPYC)."]}